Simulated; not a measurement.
{"formula": "CoNi3Rh2", "space_group": "C2/m", "property": "magnetic ground state among collinear orders", "method": {"name": "r²SCAN", "program": "dft", "known_error": "On metals of V to Ni other than oxides and halides in our tests, it told rightly whether a magnet has a net moment or is an antiferromagnet in 82 of 96, made strong magnets' net moments 14% too large on average, and gave moments to 13 of 22 that have no magnetic order. Its competing phases and elements may have used any of our builds. Put on one zero, their energies agreed within 0.13 meV per atom in nine of ten, but about one magnetic run in fifty ended in another state."}, "notes": ["The moments are spins alone, and a site's is that within a sphere whose radius is about 0.4 of its atom's shortest bond.", "A label such as Ni1 counts that element's sites, in the structure's order.", "Moments that are too large can reverse the polarisation's sign, as they do in iron.", "r²SCAN puts the magnetic metals Cr, Fe and Co too low in energy beside many of their compounds, so one that has been made can seem unstable, most of all where that element is among its competing phases.", "In our tests r²SCAN made most magnetic metals' net moments too large, a few by over half. A weak moment can be several times too large, and even a large one may not be real."], "caution": "Some of these results are doubtful; see the notes after them.", "values": {"magnetic_order": "ferromagnetic", "kind_of_order_is_decided_in_this_method": true, "net_moment_μB_per_formula_unit": 6.13, "magnetisation_T": 1.0, "site_moments_μB": {"Co": 2.16, "Ni1": 0.93, "Ni2": 0.93, "Rh": 0.79}, "spin_polarisation_at_fermi_level_percent": -61, "list_of_orders": [{"order": "parallel spins", "energy_meV_per_magnetic_atom": 0}, {"order": "spins opposed in none of the Ni1–Ni2 pairs at 2.51 Å, none of the Ni1–Rh pairs at 2.53 Å, none of the Co–Ni2 pairs at 2.53 Å, 1/3 of the Ni2–Rh pairs at 2.59 Å and none of the Co–Co pairs at 2.60 Å (0.5 μB on Rh)", "energy_meV_per_magnetic_atom": 46}, {"order": "spins opposed in none of the Ni1–Ni2 pairs at 2.51 Å, half of the Ni1–Rh pairs at 2.53 Å, half of the Co–Ni2 pairs at 2.53 Å, half of the Ni2–Rh pairs at 2.59 Å and none of the Co–Co pairs at 2.60 Å (0.7 μB on Ni and 0.3 μB on Rh)", "energy_meV_per_magnetic_atom": 98}]}, "structure": {"cell": {"a": 12.541, "b": 2.596, "c": 4.422, "beta": 95.86}, "sites": [["Co", "2a", 0, 0, 0], ["Ni", "2d", 0, 0.5, 0.5], ["Ni", "4i", 0.1629, 0, 0.3884], ["Rh", "4i", 0.3361, 0, 0.1171]], "relaxed_in": "r²SCAN", "starting_structure": "a calculated one from the Alexandria database"}, "ground_state": {"method": "r²SCAN", "program": "dft", "energy_above_hull_meV_per_atom": 48}, "notes_on_the_results": {"notes": ["By their coarse meshes of k-points, the list's energies can be several meV off.", "The polarisation is averaged over about 0.1 eV, and is negative since it favours the minority spin.", "This is the lowest state found from 26 collinear starts. The list's distances and energies, per Co or Ni atom, are from rougher runs with fewer k-points, on the structure relaxed from parallel spins. With the two compared states relaxed and with the full k-points, the best other state lies 42 meV per Co or Ni atom higher. The list leaves out further states, from +118 up.", "The ground state leaves out spin–orbit coupling, which is strong on Rh, and can change or remove the moments, and with them the order and any gap."]}}